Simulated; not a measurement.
{"formula": "Y2GaBi", "space_group": "Cmcm", "property": "plasma frequency and Fermi velocity", "method": {"name": "r²SCAN+rVV10", "program": "The DFT code and BoltzTraP2 26.3.1", "known_error": "In our tests on 28 metals, its plasma frequencies missed the measured ones by 13% in the median and were mostly too high, most of all in the magnets Fe and FeSn, at 1.7 and 2.6 times the measured."}, "notes": ["BoltzTraP2 interpolated the bands from 2985 irreducible k-points. The sums over the Fermi surface are at 300 K, without spin–orbit coupling. The plasma frequency is Drude's, unscreened. All electrons are taken to have one mean free path λ, which isn't calculated. Correlations that make electrons heavier are left out."], "values": {"plasma_frequency_eV": 2.28, "rms_fermi_velocity_1e5_m_per_s": 4.15, "resistivity_times_mean_free_path_1e-16_ohm_m2": 41.2, "lowest_plasma_frequency_eV": 1.37, "highest_plasma_frequency_eV": 2.65, "resistivity_times_mean_free_path_along_best_axis_1e-16_ohm_m2": 31.2, "resistivity_times_mean_free_path_along_worst_axis_1e-16_ohm_m2": 103}, "structure": {"cell": {"a": 4.437, "b": 23.373, "c": 4.257}, "sites": [["Y", "4c", 0, 0.0587, 0.25], ["Y", "4c", 0, 0.3252, 0.25], ["Ga", "4c", 0, 0.4644, 0.25], ["Bi", "4c", 0, 0.1893, 0.25]], "relaxed_in": "r²SCAN+rVV10", "starting_structure": "a calculated one from the Alexandria database"}, "ground_state": {"method": "r²SCAN+rVV10", "program": "dft", "energy_above_hull_meV_per_atom": 62, "magnetic_order": "none"}, "notes_on_the_results": {"notes": ["The plasma frequency is 2.65 eV along a, 2.60 along c and 1.37 along b, with a root mean square of 2.28. On their own k-mesh, these sums have 0.32 states per eV and atom at the Fermi level.", "The resistivity times λ is 31.2 × 10⁻¹⁶ Ω m² along c, 32.2 along a and 103 along b, with a harmonic mean of 41.2."]}, "run_times": {"this_property": ["r²SCAN+rVV10 single point with band energies, 10 runs (8 atoms, 243 k-points): from 8 s (bands at 80 k-points) to 29 s (bands at 1,493 k-points) on 16 vCPUs (AMD EPYC), summing to 2.6 min.", "BoltzTraP2, band interpolation and Boltzmann transport, 5 runs (8 atoms, 7 bands): from 3 s (80 irreducible k-points) to 57 s (2,985 irreducible k-points) on 4 vCPUs (AMD EPYC), summing to 74 s.", "Together these used 46 vCPU-minutes."]}}